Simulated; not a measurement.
{"formula": "Pr5C2Br9", "space_group": "P2_1/c", "property": "effective masses", "method": {"name": "r²SCAN+rVV10 without spin–orbit coupling or phonons, as the bare bands' conductivity masses, averaged over each edge's carriers at 300 K", "program": "Our DFT code and BoltzTraP2 26.3.1"}, "notes": ["A carrier's mass is the harmonic mean over directions.", "The distance to the next band is the least at one k-point, among the states within 0.1 eV of the edge.", "A density-of-states mass gives the effective density of states at 300 K, and can lie under the conductivity mass where a band isn't parabolic.", "Real 4f levels, which are left out, can lie within the gap, and then take the place of a band edge.", "Coordinates of k are in the reciprocal axes of the conventional cell.", "The remaining notes are on the crystal's structure and ground state.", "Pr is calculated as trivalent, with its 4f electrons held in the core, so their moment and levels are left out. Its PAW file is pslibrary's, regenerated with an added f projector that was set by agreement with VASP.", "The gap of a halide in r²SCAN+rVV10 is typically 25 to 35% too narrow, by our tests."], "caution": "Some of these results are doubtful; see the notes after them.", "values": {"electron_mass_mₑ": 3.9, "electron_masses_by_direction_mₑ": {"at 8° from c": 2.8, "along b": 3.0, "at 8° from the normal to the bc plane": 12}, "electron_density_of_states_mass_mₑ": 4.4, "effective_density_of_conduction_states_at_300_K_per_cm3": 2.3e+20, "conduction_bottom_at": "near k = (0.35, 0, −0.09)", "distance_to_the_next_conduction_band_eV": 0.0, "hole_mass_mₑ": 8.7, "hole_masses_by_direction_mₑ": {"at 4° from c": 4.2, "along b": 12, "at 4° from the normal to the bc plane": 42}, "hole_density_of_states_mass_mₑ": 7.4, "effective_density_of_valence_states_at_300_K_per_cm3": 5.1e+20, "valence_top_at": "zone-boundary point k = (0.5, 0, 0)", "distance_to_the_next_valence_band_eV": 0.0}, "structure": {"cell": {"a": 10.128, "b": 18.921, "c": 12.069, "beta": 124.05}, "sites": [["Pr", "4e", 0.1004, 0.2229, 0.229], ["Pr", "4e", 0.114, 0.0204, 0.2399], ["Pr", "4e", 0.1173, 0.6157, 0.1352], ["Pr", "4e", 0.3223, 0.5817, 0.5201], ["Pr", "4e", 0.3415, 0.7308, 0.9095], ["C", "4e", 0.0613, 0.6154, 0.3135], ["C", "4e", 0.1672, 0.6741, 0.3466], ["Br", "4e", 0.0624, 0.6355, 0.8445], ["Br", "4e", 0.1298, 0.2355, 0.4976], ["Br", "4e", 0.152, 0.0546, 0.0018], ["Br", "4e", 0.1809, 0.0284, 0.5125], ["Br", "4e", 0.3474, 0.7293, 0.1741], ["Br", "4e", 0.3737, 0.5879, 0.7874], ["Br", "4e", 0.377, 0.1246, 0.3509], ["Br", "4e", 0.3915, 0.1747, 0.9002], ["Br", "4e", 0.4066, 0.5331, 0.3335]], "relaxed_in": "r²SCAN+rVV10", "starting_structure": "a measured one from the Crystallography Open Database"}, "ground_state": {"method": "r²SCAN+rVV10", "program": "our DFT code", "energy_above_hull_meV_per_atom": 4, "magnetic_order_without_4f_moments": "none"}, "notes_on_the_results": {"notes": ["The conduction band comes within 0.02 eV of its bottom at the zone-boundary point k = (0.5, 0, 0) too."], "on_the_method": {"known_error": "We have no test on bands as narrow as its electrons' and holes', whose masses depend strongly on the functional, and whose real carriers often hop as small polarons."}}, "run_times": {"this_property": ["Our DFT code, r²SCAN+rVV10 single point with band energies, 7 runs (64 atoms, 6 k-points): from 12 s (bands at 2 k-points) to 13 min (bands at 320 k-points) on 16 vCPUs, summing to 41 min.", "BoltzTraP2, band interpolation and Boltzmann transport (64 atoms, 19 bands, 346 irreducible k-points): 8 s on 4 vCPUs (AMD EPYC).", "Together these used 11 vCPU-hours."]}}